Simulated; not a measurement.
{"series": "Ta(N(CH3)2)*, on the clean faces of conductors", "what_changes": "the face", "about": "These values are gathered from the members' own records, and the series may have further members that aren't given here. A pair of members is compared in the methods that have both. The methods disagree on it if two put it in opposite orders, each by more than any stated margin, and it's otherwise too close to tell if one is within that margin. Signs are counted likewise. A percentage is null where the mean size is within the margin. Agreement between methods doesn't show that they're right.", "quantities": [{"quantity": "the energy of Ta(solid) + 2 CH4(g) + NH3(g) → Ta(N(CH3)2)* + 2.5 H2(g), in eV", "methods_and_checks": ["Plane-wave PAW DFT. rev-vdW-DF2 made the structures and vibrations, from starts that learned potentials proposed, and r²SCAN+rVV10, optB88-vdW and RPBE are single points on those structures. optB88-vdW is close kin to rev-vdW-DF2, so their agreement shows little, and RPBE has no dispersion, so it binds large fragments too weakly. A star marks what is adsorbed. Each fragment is alone in its cell on a clean face, where a film that grows is crowded and rough. Energies are electronic, with no zero-point energy unless they say so. Against 9 binding energies of H, O and small molecules on Ru, Rh and Ir, derived from measurements, the mean absolute error was 0.33 eV (29% of the mean size) in rev-vdW-DF2, 0.49 (43%) in r²SCAN+rVV10, 0.33 (29%) in optB88-vdW and 0.29 (25%) in RPBE. In rev-vdW-DF2, all of them were too strong. RPBE's error is mostly that of NH₃ and two alkanes, which it binds too weakly or not at all. In rev-vdW-DF2, 7 differences between them of over 0.2 eV (0.61 on average) were 25% off, and 100% had the right sign. So rev-vdW-DF2 missed our pass mark (0.2 eV and 25%, with differences under 50% off and 85% right in sign). Trends between faces are barely tested. No measured case had a halogen, a precursor or a large ligand, or was on Mo or a compound. In all 26 whole reactions that were checked against tabulated enthalpies (of metal halides, carbonyls and RuO₄), all four methods put the way from the gaseous precursor to the film too far uphill, by a mean 1.6 to 1.9 eV a molecule (47% to 57% of the mean size). Their spread doesn't show this error, and how it's shared among the steps is unknown."], "members": [{"member": "Al₃Ta(110)", "rev-vdW-DF2": 2.46, "r²SCAN+rVV10": 2.65, "optB88-vdW": 2.32, "RPBE": 2.93}, {"member": "TaSi₂(10-12)", "rev-vdW-DF2": 0.88, "r²SCAN+rVV10": 0.93, "optB88-vdW": 0.84, "RPBE": 1.48}, {"member": "ε-TaN(10-11)", "rev-vdW-DF2": 1.26, "r²SCAN+rVV10": 1.45, "optB88-vdW": 1.12, "RPBE": 2.07}], "agreement": {"margin": 0.05, "all methods but RPBE": {"on_each_member's_sign": {"agree": 3, "disagree": 0}, "on_each_pair's_order": {"agree": 3, "disagree": 0}}, "all methods": {"on_each_member's_sign": {"agree": 3, "disagree": 0}, "on_each_pair's_order": {"agree": 3, "disagree": 0}}, "r²SCAN+rVV10 against rev-vdW-DF2": {"on_each_member's_sign": {"agree": 3, "disagree": 0}, "on_each_pair's_order": {"agree": 3, "disagree": 0}, "mean_difference": 0.143, "mean_absolute_difference_as_percent_of_the_mean_size": 9.3, "mean_absolute_difference_in_changes_between_members_as_percent_of_their_mean_size": 8.9}, "optB88-vdW against rev-vdW-DF2": {"on_each_member's_sign": {"agree": 3, "disagree": 0}, "on_each_pair's_order": {"agree": 3, "disagree": 0}, "mean_difference": -0.107, "mean_absolute_difference_as_percent_of_the_mean_size": 7.0, "mean_absolute_difference_in_changes_between_members_as_percent_of_their_mean_size": 6.3}, "RPBE against rev-vdW-DF2": {"on_each_member's_sign": {"agree": 3, "disagree": 0}, "on_each_pair's_order": {"agree": 3, "disagree": 0}, "mean_difference": 0.627, "mean_absolute_difference_as_percent_of_the_mean_size": 40.9, "mean_absolute_difference_in_changes_between_members_as_percent_of_their_mean_size": 21.5}}}]}